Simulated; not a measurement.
{"formula": "Sr3Pt3Cu", "space_group": "C2/m", "property": "plasma frequency and Fermi velocity", "method": {"name": "r²SCAN", "program": "The DFT code and BoltzTraP2 26.3.1", "known_error": "In our tests on 28 metals, its plasma frequencies missed the measured ones by 13% in the median and were mostly too high, most of all in the magnets Fe and FeSn, at 1.7 and 2.6 times the measured."}, "notes": ["BoltzTraP2 interpolated the bands from 1256 irreducible k-points. The sums over the Fermi surface are at 300 K, without spin–orbit coupling. The plasma frequency is Drude's, unscreened. All electrons are taken to have one mean free path λ, which isn't calculated. Correlations that make electrons heavier are left out."], "values": {"plasma_frequency_eV": 2.53, "rms_fermi_velocity_1e5_m_per_s": 5.02, "resistivity_times_mean_free_path_1e-16_ohm_m2": 40.7, "lowest_plasma_frequency_eV": 1.91, "highest_plasma_frequency_eV": 3.22, "resistivity_times_mean_free_path_along_best_axis_1e-16_ohm_m2": 28.3, "resistivity_times_mean_free_path_along_worst_axis_1e-16_ohm_m2": 57.8}, "structure": {"cell": {"a": 11.149, "b": 4.294, "c": 15.279, "beta": 108.34}, "sites": [["Sr", "4i", 0.0437, 0, 0.2755], ["Sr", "4i", 0.1729, 0, 0.5769], ["Sr", "4i", 0.3191, 0, 0.8971], ["Pt", "4i", 0.0539, 0, 0.9373], ["Pt", "4i", 0.3296, 0, 0.2661], ["Pt", "4i", 0.4627, 0, 0.5773], ["Cu", "4i", 0.3965, 0, 0.123]], "relaxed_in": "r²SCAN", "starting_structure": "a calculated one from the Alexandria database"}, "ground_state": {"method": "r²SCAN", "program": "dft", "energy_above_hull_meV_per_atom": 45, "magnetic_order": "none"}, "notes_on_the_results": {"notes": ["The plasma frequency is 3.22 eV at 5° from c, 2.26 at 5° from the normal to the bc plane and 1.91 along b, with a root mean square of 2.53. On their own k-mesh, these sums have 0.24 states per eV and atom at the Fermi level.", "The resistivity times λ is 28.3 × 10⁻¹⁶ Ω m² along c, 47.7 normal to the bc plane and 57.8 along b, with a harmonic mean of 40.7."]}, "run_times": {"this_property": ["r²SCAN single point with band energies, 8 runs (14 atoms, 144 k-points): from 17 s (bands at 64 k-points) to 2.2 min (bands at 628 k-points) on 16 vCPUs, summing to 8.7 min.", "BoltzTraP2, band interpolation and Boltzmann transport, 4 runs (14 atoms, 5 bands): from 3 s (64 irreducible k-points) to 8 s (1,256 irreducible k-points) on 4 vCPUs (AMD EPYC), summing to 18 s.", "Together these used 2.3 vCPU-hours."]}}